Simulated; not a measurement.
{"series": "elimination from an adsorbed fragment, as the site changes (reaction: SiH₂* → Si* + H₂(g); crystal: Si; face: (001)-2×1; cover of the other sites: H; top layers: with its top layer of Ge)", "what_changes": "the site", "about": "These values are gathered from the members' own records, and the series may have further members that aren't given here. A pair of members is compared in the methods that have both. The methods disagree on it if two put it in opposite orders, each by more than any stated margin, and it's otherwise too close to tell if one is within that margin. Signs are counted likewise. A percentage is null where the mean size is within the margin. Agreement between methods doesn't show that they're right.", "quantities": [{"quantity": "the barrier from the lowest earlier minimum on the surface to the saddle, in eV", "methods_and_checks": ["Plane-wave PAW DFT on slabs in the DFT code, with no zero-point terms. A learned potential proposed the structures, r²SCAN+rVV10 converged them, and any other method is a single point on those. This sort of step hasn't been checked against measurements. Where 17 of our saddles' energies from the gas were set against experiments, mostly for small molecules on silicon and metals, r²SCAN+rVV10 was off by 0.38 eV on average (70% of their mean size), and too low in 16. On the same structures the error was 0.30 eV (55%) in rev-vdW-DF2, 0.28 eV (51%) in RPBE. RPBE has no dispersion term, so can put a state that dispersion binds, as it does a large adsorbed molecule, far too high. The methods' agreement is therefore also counted without it. A value “on a cluster” is a hybrid's on the slab, corrected to the named method on a cluster that is cut from it, and so isn't independent of that hybrid's."], "members": [{"member": "bridging neighbouring atoms of two dimers in one row (Ge and Ge)", "r²SCAN+rVV10": 1.99, "CCSD(T) on a cluster": 2.17, "HSE06-D3(BJ)": 2.02, "rev-vdW-DF2": 1.86, "RPBE": 1.87, "ωB97M-V": 2.13}, {"member": "bridging the two atoms of one dimer (Ge and Ge)", "note": "Its own record lists a doubt.", "r²SCAN+rVV10": 1.81, "CCSD(T) on a cluster": 1.92, "HSE06-D3(BJ)": 1.77, "rev-vdW-DF2": 1.66, "RPBE": 1.69, "ωB97M-V": 1.83}], "agreement": {"margin": 0.03, "all methods but CCSD(T) on a cluster and RPBE": {"on_each_member's_sign": {"agree": 2, "disagree": 0}, "on_each_pair's_order": {"agree": 1, "disagree": 0}}, "all methods": {"on_each_member's_sign": {"agree": 2, "disagree": 0}, "on_each_pair's_order": {"agree": 1, "disagree": 0}}, "HSE06-D3(BJ) against r²SCAN+rVV10": {"on_each_member's_sign": {"agree": 2, "disagree": 0}, "on_each_pair's_order": {"agree": 1, "disagree": 0}, "mean_difference": -0.005, "mean_absolute_difference_as_percent_of_the_mean_size": 1.8, "mean_absolute_difference_in_changes_between_members_as_percent_of_their_mean_size": 38.9}, "rev-vdW-DF2 against r²SCAN+rVV10": {"on_each_member's_sign": {"agree": 2, "disagree": 0}, "on_each_pair's_order": {"agree": 1, "disagree": 0}, "mean_difference": -0.14, "mean_absolute_difference_as_percent_of_the_mean_size": 7.4, "mean_absolute_difference_in_changes_between_members_as_percent_of_their_mean_size": 11.1}, "ωB97M-V against r²SCAN+rVV10": {"on_each_member's_sign": {"agree": 2, "disagree": 0}, "on_each_pair's_order": {"agree": 1, "disagree": 0}, "mean_difference": 0.08, "mean_absolute_difference_as_percent_of_the_mean_size": 4.2, "mean_absolute_difference_in_changes_between_members_as_percent_of_their_mean_size": 66.7}, "CCSD(T) on a cluster against r²SCAN+rVV10": {"on_each_member's_sign": {"agree": 2, "disagree": 0}, "on_each_pair's_order": {"agree": 1, "disagree": 0}, "mean_difference": 0.145, "mean_absolute_difference_as_percent_of_the_mean_size": 7.6, "mean_absolute_difference_in_changes_between_members_as_percent_of_their_mean_size": 38.9}, "RPBE against r²SCAN+rVV10": {"on_each_member's_sign": {"agree": 2, "disagree": 0}, "on_each_pair's_order": {"agree": 1, "disagree": 0}, "mean_difference": -0.12, "mean_absolute_difference_as_percent_of_the_mean_size": 6.3, "mean_absolute_difference_in_changes_between_members_as_percent_of_their_mean_size": 0.0}}}, {"quantity": "the largest rise on the whole way from the reactants to the products, any desorption included, in eV", "methods_and_checks": ["Plane-wave PAW DFT on slabs in the DFT code, with no zero-point terms. A learned potential proposed the structures, r²SCAN+rVV10 converged them, and any other method is a single point on those. This sort of step hasn't been checked against measurements. Where 17 of our saddles' energies from the gas were set against experiments, mostly for small molecules on silicon and metals, r²SCAN+rVV10 was off by 0.38 eV on average (70% of their mean size), and too low in 16. On the same structures the error was 0.30 eV (55%) in rev-vdW-DF2, 0.28 eV (51%) in RPBE. RPBE has no dispersion term, so can put a state that dispersion binds, as it does a large adsorbed molecule, far too high. The methods' agreement is therefore also counted without it. A value “on a cluster” is a hybrid's on the slab, corrected to the named method on a cluster that is cut from it, and so isn't independent of that hybrid's."], "members": [{"member": "bridging neighbouring atoms of two dimers in one row (Ge and Ge)", "r²SCAN+rVV10": 1.99, "CCSD(T) on a cluster": 2.17, "HSE06-D3(BJ)": 2.02, "rev-vdW-DF2": 1.86, "RPBE": 1.87, "ωB97M-V": 2.13}, {"member": "bridging the two atoms of one dimer (Ge and Ge)", "note": "Its own record lists a doubt.", "r²SCAN+rVV10": 1.81, "CCSD(T) on a cluster": 1.92, "HSE06-D3(BJ)": 1.77, "rev-vdW-DF2": 1.66, "RPBE": 1.69, "ωB97M-V": 1.83}], "agreement": {"margin": 0.03, "all methods but CCSD(T) on a cluster and RPBE": {"on_each_member's_sign": {"agree": 2, "disagree": 0}, "on_each_pair's_order": {"agree": 1, "disagree": 0}}, "all methods": {"on_each_member's_sign": {"agree": 2, "disagree": 0}, "on_each_pair's_order": {"agree": 1, "disagree": 0}}, "HSE06-D3(BJ) against r²SCAN+rVV10": {"on_each_member's_sign": {"agree": 2, "disagree": 0}, "on_each_pair's_order": {"agree": 1, "disagree": 0}, "mean_difference": -0.005, "mean_absolute_difference_as_percent_of_the_mean_size": 1.8, "mean_absolute_difference_in_changes_between_members_as_percent_of_their_mean_size": 38.9}, "rev-vdW-DF2 against r²SCAN+rVV10": {"on_each_member's_sign": {"agree": 2, "disagree": 0}, "on_each_pair's_order": {"agree": 1, "disagree": 0}, "mean_difference": -0.14, "mean_absolute_difference_as_percent_of_the_mean_size": 7.4, "mean_absolute_difference_in_changes_between_members_as_percent_of_their_mean_size": 11.1}, "ωB97M-V against r²SCAN+rVV10": {"on_each_member's_sign": {"agree": 2, "disagree": 0}, "on_each_pair's_order": {"agree": 1, "disagree": 0}, "mean_difference": 0.08, "mean_absolute_difference_as_percent_of_the_mean_size": 4.2, "mean_absolute_difference_in_changes_between_members_as_percent_of_their_mean_size": 66.7}, "CCSD(T) on a cluster against r²SCAN+rVV10": {"on_each_member's_sign": {"agree": 2, "disagree": 0}, "on_each_pair's_order": {"agree": 1, "disagree": 0}, "mean_difference": 0.145, "mean_absolute_difference_as_percent_of_the_mean_size": 7.6, "mean_absolute_difference_in_changes_between_members_as_percent_of_their_mean_size": 38.9}, "RPBE against r²SCAN+rVV10": {"on_each_member's_sign": {"agree": 2, "disagree": 0}, "on_each_pair's_order": {"agree": 1, "disagree": 0}, "mean_difference": -0.12, "mean_absolute_difference_as_percent_of_the_mean_size": 6.3, "mean_absolute_difference_in_changes_between_members_as_percent_of_their_mean_size": 0.0}}}, {"quantity": "the reaction energy, in eV", "methods_and_checks": ["Plane-wave PAW DFT on slabs in the DFT code, with no zero-point terms. A learned potential proposed the structures, r²SCAN+rVV10 converged them, and any other method is a single point on those. This sort of step hasn't been checked against measurements. Where 17 of our saddles' energies from the gas were set against experiments, mostly for small molecules on silicon and metals, r²SCAN+rVV10 was off by 0.38 eV on average (70% of their mean size), and too low in 16. On the same structures the error was 0.30 eV (55%) in rev-vdW-DF2, 0.28 eV (51%) in RPBE. RPBE has no dispersion term, so can put a state that dispersion binds, as it does a large adsorbed molecule, far too high. The methods' agreement is therefore also counted without it. A value “on a cluster” is a hybrid's on the slab, corrected to the named method on a cluster that is cut from it, and so isn't independent of that hybrid's."], "members": [{"member": "bridging neighbouring atoms of two dimers in one row (Ge and Ge)", "r²SCAN+rVV10": 1.22, "CCSD(T) on a cluster": 1.32, "HSE06-D3(BJ)": 1.24, "rev-vdW-DF2": 1.0, "RPBE": 0.94, "ωB97M-V": 1.4}, {"member": "bridging the two atoms of one dimer (Ge and Ge)", "note": "Its own record lists a doubt.", "r²SCAN+rVV10": 1.6, "CCSD(T) on a cluster": 1.59, "HSE06-D3(BJ)": 1.56, "rev-vdW-DF2": 1.25, "RPBE": 1.19, "ωB97M-V": 1.64}], "agreement": {"margin": 0.03, "all methods but CCSD(T) on a cluster and RPBE": {"on_each_member's_sign": {"agree": 2, "disagree": 0}, "on_each_pair's_order": {"agree": 1, "disagree": 0}}, "all methods": {"on_each_member's_sign": {"agree": 2, "disagree": 0}, "on_each_pair's_order": {"agree": 1, "disagree": 0}}, "HSE06-D3(BJ) against r²SCAN+rVV10": {"on_each_member's_sign": {"agree": 2, "disagree": 0}, "on_each_pair's_order": {"agree": 1, "disagree": 0}, "mean_difference": -0.01, "mean_absolute_difference_as_percent_of_the_mean_size": 2.1, "mean_absolute_difference_in_changes_between_members_as_percent_of_their_mean_size": 15.8}, "rev-vdW-DF2 against r²SCAN+rVV10": {"on_each_member's_sign": {"agree": 2, "disagree": 0}, "on_each_pair's_order": {"agree": 1, "disagree": 0}, "mean_difference": -0.285, "mean_absolute_difference_as_percent_of_the_mean_size": 20.2, "mean_absolute_difference_in_changes_between_members_as_percent_of_their_mean_size": 34.2}, "ωB97M-V against r²SCAN+rVV10": {"on_each_member's_sign": {"agree": 2, "disagree": 0}, "on_each_pair's_order": {"agree": 1, "disagree": 0}, "mean_difference": 0.11, "mean_absolute_difference_as_percent_of_the_mean_size": 7.8, "mean_absolute_difference_in_changes_between_members_as_percent_of_their_mean_size": 36.8}, "CCSD(T) on a cluster against r²SCAN+rVV10": {"on_each_member's_sign": {"agree": 2, "disagree": 0}, "on_each_pair's_order": {"agree": 1, "disagree": 0}, "mean_difference": 0.045, "mean_absolute_difference_as_percent_of_the_mean_size": 3.9, "mean_absolute_difference_in_changes_between_members_as_percent_of_their_mean_size": 28.9}, "RPBE against r²SCAN+rVV10": {"on_each_member's_sign": {"agree": 2, "disagree": 0}, "on_each_pair's_order": {"agree": 1, "disagree": 0}, "mean_difference": -0.345, "mean_absolute_difference_as_percent_of_the_mean_size": 24.5, "mean_absolute_difference_in_changes_between_members_as_percent_of_their_mean_size": 34.2}}}]}